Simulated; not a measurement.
{"formula": "C17H11BCl2F2N2O2", "space_group": "P-1", "property": "spin–orbit splittings at the band edges", "method": {"name": "r²SCAN with spin–orbit coupling", "program": "dft", "known_error": "In our tests on 11 semiconductors with no atom heavier than tellurium, r²SCAN's split-off energies were typically 5% under the measured ones (in Carrier and Wei, arXiv:cond-mat/0403409), while its gaps are usually too narrow, and its spin splittings have had only one test against measurement (Sakano et al., arXiv:1205.3005)."}, "notes": ["The bands, and so the gap, were made self-consistent with spin–orbit coupling, with no atom moved.", "The crystal has an inversion, which with time reversal keeps every level twofold, so no band's spins are split.", "Coordinates of k are in the reciprocal axes of the conventional cell."], "caution": "The crystal's structure or ground state is in some doubt; see the notes after the results.", "structure": {"cell": {"a": 7.743, "b": 10.236, "c": 10.166, "alpha": 95.57, "beta": 102.99, "gamma": 96.59}, "sites": [["C", "2i", 0.0033, 0.0112, 0.1774], ["C", "2i", 0.0174, 0.6373, 0.7463], ["C", "2i", 0.0313, 0.7672, 0.7145], ["C", "2i", 0.0578, 0.5572, 0.18], ["C", "2i", 0.0666, 0.4306, 0.7401], ["C", "2i", 0.0791, 0.14, 0.2371], ["C", "2i", 0.0876, 0.4265, 0.1752], ["C", "2i", 0.1085, 0.9248, 0.1318], ["C", "2i", 0.1455, 0.8075, 0.6324], ["C", "2i", 0.1724, 0.9286, 0.5794], ["C", "2i", 0.2625, 0.1802, 0.2504], ["C", "2i", 0.2868, 0.9145, 0.4941], ["C", "2i", 0.2907, 0.9647, 0.1451], ["C", "2i", 0.328, 0.7847, 0.4971], ["C", "2i", 0.3667, 0.0932, 0.2044], ["C", "2i", 0.409, 0.8735, 0.1026], ["C", "2i", 0.4233, 0.6546, 0.0131], ["H", "2i", 0.0473, 0.8265, 0.0832], ["H", "2i", 0.1176, 0.6354, 0.134], ["H", "2i", 0.1116, 0.0152, 0.6014], ["H", "2i", 0.139, 0.0197, 0.8374], ["H", "2i", 0.1759, 0.381, 0.1226], ["H", "2i", 0.3234, 0.2785, 0.2996], ["H", "2i", 0.3355, 0.9861, 0.4351], ["H", "2i", 0.3273, 0.5709, 0.9568], ["H", "2i", 0.5086, 0.1229, 0.2148], ["H", "2i", 0.4994, 0.3723, 0.8922], ["H", "2i", 0.5123, 0.6896, 0.951], ["B", "2i", 0.2607, 0.5761, 0.6164], ["O", "2i", 0.3173, 0.7549, 0.0435], ["O", "2i", 0.4302, 0.0998, 0.8797], ["N", "2i", 0.114, 0.5459, 0.6964], ["N", "2i", 0.245, 0.7197, 0.5796], ["Cl", "2i", 0.1569, 0.2917, 0.7046], ["Cl", "2i", 0.4663, 0.714, 0.4132], ["F", "2i", 0.2316, 0.4867, 0.5011], ["F", "2i", 0.4284, 0.5729, 0.7015]], "relaxed_in": "r²SCAN+rVV10", "starting_structure": "a measured one from the Crystallography Open Database"}, "values": {"r²SCAN_gap_without_the_coupling_eV": 1.74, "r²SCAN_gap_with_the_coupling_eV": 1.74, "valence_top_at": "near k = (0.25, 0.17, −0.17)", "conduction_bottom_at": "near k = (0.44, −0.25, 0.37)", "valence_spin_splitting_meV": 0, "valence_spin_splitting_coefficient_α_eV_Å": 0, "conduction_spin_splitting_meV": 0, "conduction_spin_splitting_coefficient_α_eV_Å": 0}, "ground_state": {"method": "r²SCAN+rVV10", "program": "dft", "energy_above_hull_meV_per_atom": 299, "magnetic_order": "none"}, "notes_on_the_results": {"notes": ["Without the coupling, neither edge is a threefold level that lies clear of the other bands, so no split-off energy is given.", "The remaining notes are on the crystal's structure and ground state.", "In our tests on crystals of molecules, so narrow a gap in r²SCAN+rVV10 was typically 25 to 40% narrower than HSE06's, which may itself be too narrow."]}, "run_times": {"this_property": ["r²SCAN single point, 2 runs (74 atoms): 6 s (12 k-points) and 14 s (60 k-points) on 16 vCPUs (AMD EPYC).", "r²SCAN single point with band energies, 2 runs (74 atoms, 12 k-points): 22 s (bands at 62 k-points) and 23 s (bands at 66 k-points) on 16 vCPUs (AMD EPYC).", "r²SCAN+SOC single point with band energies (74 atoms, 12 k-points, with a search for the band edges over many further k-points): 27 s on 16 vCPUs (AMD EPYC).", "Together these used 25 vCPU-minutes."]}}